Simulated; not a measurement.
{"formula": "TiAu4", "space_group": "I4/m", "property": "altermagnetism and spin splitting", "method": {"name": "r²SCAN", "program": "dft", "known_error": "Its classing of a given order agreed with a second analysis for all 137 antiferromagnets in our tests, so it is as sure as the calculated order and structure."}, "notes": ["The values leave out spin–orbit coupling."], "caution": "The crystal's structure or ground state is in some doubt; see the notes after the results.", "structure": {"cell": {"a": 6.511, "c": 4.008}, "sites": [["Ti", "2a", 0, 0, 0], ["Au", "8h", 0.2061, 0.3949, 0]], "relaxed_in": "r²SCAN", "starting_structure": "a calculated one from the Materials Project"}, "values": {"is_altermagnet": false, "largest_spin_moment_within_a_sphere_μB": 0.57}, "ground_state": {"method": "r²SCAN", "program": "dft", "energy_above_hull_meV_per_atom": 0, "magnetic_order": "antiferromagnetic"}, "notes_on_the_results": {"notes": ["In the calculated order, spins are parallel out to 4.01 Å, and opposed in all of the Ti–Ti pairs at 5.02 Å and in none at 6.51 Å. The real crystal's pattern can be another.", "It isn't an altermagnet, since a translation takes one spin's atoms to the other's, which makes the two spins' bands the same at every k-point. None of the orders that were searched is one.", "The remaining notes are on the crystal's structure and ground state.", "Learned potentials relaxed some other structures of this formula and put them higher, and DFT didn't calculate them, so one may still be lower.", "Only some starts reach its moments, and DFT often gives such a metal moments that the real one lacks, so this one's may not be real."]}}